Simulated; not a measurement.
{"formula": "Ni15PtAl4", "space_group": "P4/mmm", "property": "magnetic moments under pressure", "method": {"name": "r²SCAN, from cells of slightly less and more volume with the shape and atoms relaxed, at 0 K", "program": "dft", "known_error": "In our tests of r²SCAN on three strongly magnetic metals, the net moment's fall with pressure was within 12% of the measured one in two of them, but three times too small in YFe₂, and in 29 crystals whose d ln m/d ln V was 1 or more, another meta-GGA found no magnetic order in half, and typically differed by a factor of two in the rest."}, "notes": ["The values leave out spin–orbit coupling.", "The remaining notes are on the crystal's structure and ground state.", "r²SCAN can give a metal moments that are too large, or that the real one lacks, and can choose the wrong order."], "values": {"log_moment_slope_with_log_volume": 1.51, "hydrostatic_bulk_modulus_GPa": 204}, "structure": {"cell": {"a": 3.551, "c": 17.694}, "sites": [["Ni", "1a", 0, 0, 0], ["Ni", "2e", 0, 0.5, 0.5], ["Ni", "2g", 0, 0, 0.2032], ["Ni", "2g", 0, 0, 0.401], ["Ni", "4i", 0, 0.5, 0.1041], ["Ni", "4i", 0, 0.5, 0.3024], ["Pt", "1c", 0.5, 0.5, 0], ["Al", "2h", 0.5, 0.5, 0.2045], ["Al", "2h", 0.5, 0.5, 0.4016]], "relaxed_in": "r²SCAN", "starting_structure": "a calculated one from the Alexandria database"}, "ground_state": {"method": "r²SCAN", "program": "dft", "energy_above_hull_meV_per_atom": 31, "magnetic_order": "ferromagnetic"}, "notes_on_the_results": {"notes": ["With 2% less and more volume (steps of 0.02 in ln V), and the shape and atoms relaxed, in the same magnetic order, the pressure changes by +4.27 and −3.90 GPa, which is a bulk modulus of 204 GPa. Each 1% of volume changes a by 0.34% and c by 0.32%.", "The integral of the spin density's size, which is 0.43 μB per atom, changes by −3.21% when squeezed and by +2.83% when stretched, so d ln m/d ln V is 1.51. The net moment changes by −0.179 and +0.150 μB per formula unit."]}, "run_times": {"this_property": ["r²SCAN relaxation in a fixed cell, 5 runs (20 atoms, 392 k-points, spin-polarised): from 70 s to 94 s (both of those: 3 steps) on 16 vCPUs (Intel Xeon), summing to 6.7 min."]}}